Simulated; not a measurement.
{"formula": "GeSi7", "space_group": "P-43m", "property": "band gap under pressure", "method": {"name": "r²SCAN, from cells of slightly less and more volume with the shape and atoms relaxed, at 0 K", "program": "dft", "known_error": "In our tests of r²SCAN on nine mostly stiff crystals without moments, the gap's dE/d ln V was on average 1.0 eV from the measured one and its dE/dP 7 meV per GPa, though a soft crystal's error per GPa can be many times that."}, "structure": {"cell": {"a": 5.469}, "sites": [["Ge", "1a", 0, 0, 0], ["Si", "3c", 0, 0.5, 0.5], ["Si", "4e", 0.2524, 0.2524, 0.2524]], "relaxed_in": "r²SCAN", "starting_structure": "a calculated one from the Materials Project"}, "values": {"gap_slope_with_pressure_meV_per_GPa": -20.3, "gap_slope_with_log_volume_eV": 1.9, "least_direct_gap_slope_with_log_volume_eV": 1.9, "hydrostatic_bulk_modulus_GPa": 94.0}, "ground_state": {"method": "r²SCAN", "program": "dft", "energy_above_hull_meV_per_atom": 4, "band_gap_eV": 0.59, "magnetic_order": "none"}, "notes_on_the_results": {"notes": ["With 2% less and more volume (steps of 0.02 in ln V), and the shape and atoms relaxed, the pressure changes by +1.96 and −1.80 GPa, which is a bulk modulus of 94.0 GPa.", "The r²SCAN gap changes by −39 meV when squeezed and by +37 meV when stretched, so dE/d ln V is 1.90 eV and dE/dP is −20.3 meV per GPa.", "The gap stays direct, so the least direct gap has nearly the same slope.", "The remaining notes are on the crystal's structure and ground state.", "At its size, the gap in r²SCAN is typically 20 to 40% too narrow, by our tests, and can be under half the real one."]}, "run_times": {"this_property": ["r²SCAN relaxation in a fixed cell, 3 runs (8 atoms, 256 k-points, 2 steps): 8 to 9 s each on 4 vCPUs (AMD EPYC), summing to 25 s.", "r²SCAN single point with band energies, 3 runs (8 atoms, 128 k-points, bands at 18 k-points): 4 to 7 s each on 4 vCPUs, summing to 18 s.", "Together these used 2.9 vCPU-minutes."]}}